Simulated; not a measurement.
{"formula": "RbBaVF6", "space_group": "P3m1", "property": "magnetic ground state among collinear orders", "method": {"name": "r²SCAN+U (U = 1 eV on V)", "program": "dft", "known_error": "On oxides and halides with a U in our tests, it told rightly whether a magnet has a net moment or is an antiferromagnet in 158 of 184, missed measured ordered moments by 0.3 μB on average, and gave an order to 10 of 11 that really have none. Its competing phases and elements may have used any of our builds. Put on one zero, their energies agreed within 0.13 meV per atom in nine of ten, but about one magnetic run in fifty ended in another state."}, "notes": ["The moments are spins alone, and a site's is that within a sphere whose radius is about 0.4 of its atom's shortest bond.", "In our tests on five chlorides and bromides, the gap in r²SCAN with a U was up to 1.5 eV too narrow. We have tested no fluoride, whose gap may be several eV too narrow."], "caution": "Some of these results are doubtful; see the notes after them.", "structure": {"cell": {"a": 5.797, "c": 4.589}, "sites": [["Rb", "1a", 0, 0, 0], ["Ba", "1b", "1/3", "2/3", 0.4377], ["V", "1c", "2/3", "1/3", 0.7346], ["F", "3d", 0.4987, 0.5013, 0.9496], ["F", "3d", 0.8258, 0.1742, 0.4943]], "relaxed_in": "r²SCAN+U (U = 1 eV on V)", "starting_structure": "a calculated one from the Alexandria database"}, "values": {"magnetic_order": "ferromagnetic", "kind_of_order_is_decided_in_this_method": false, "net_moment_μB_per_formula_unit": 2.0, "magnetisation_T": 0.17, "site_moments_μB": {"V": 1.53}, "list_of_orders": [{"order": "spins opposed in none of the V–V pairs at 4.59 Å and 2/3 at 5.80 Å", "energy_meV_per_magnetic_atom": -0.2}, {"order": "spins opposed in all of the V–V pairs at 4.59 Å and 2/3 at 5.80 Å", "energy_meV_per_magnetic_atom": -0.1}, {"order": "parallel spins", "energy_meV_per_magnetic_atom": 0}, {"order": "spins opposed in all of the V–V pairs at 4.59 Å and none at 5.80 Å", "energy_meV_per_magnetic_atom": 0.0}]}, "ground_state": {"method": "r²SCAN+U", "program": "dft", "energy_above_hull_meV_per_atom": 0}, "notes_on_the_results": {"notes": ["By their coarse meshes of k-points, the list's energies can be several meV off.", "The lowest orders that were compared lie within 1 meV per magnetic atom of each other, so in this method the crystal would order only below about 10 K, if at all, unless other pairs of spins couple more strongly.", "The magnetic order is undecided, since the lowest states are too close to rank with confidence. One of them has opposed spins and no net moment, and the values are for another.", "No state is clearly lower than this one, of those found from five collinear starts. The list's distances and energies, per V, are from rougher runs with fewer k-points, on the structure relaxed from parallel spins. With the full k-points, and relaxed only where that promised a gain, the best other state lies 0.2 meV per V lower. That is so slight that parallel spins are shown by convention. In the rougher runs, an opposed order at −0.1 meV per V has a gap in r²SCAN+U that is 0.07 eV wider than parallel spins'. The list leaves out the state without moments, which lies at +2196.", "The electrons with a U may settle in several states, and this is the lowest that a search found in this cell."]}}